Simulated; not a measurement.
{"material": "amorphous Al₂Hf₂O₇ on 4H-SiC", "family": "amorphous insulators on GaN and silicon carbide", "design": {"channel": "4H-SiC", "host": "Hf", "guest": "Al", "share": 0.5, "nitrogen": 0}, "what": "one periodic stack of amorphous Al₂Hf₂O₇ and 4H-SiC(0001), with two interfaces", "formula": "Al18Hf18C120H24O75Si120", "method": "Quenched from the melt with the learned potential PET-MAD, and partly relaxed in r²SCAN with the channel's inner planes held. The barriers use this stack's line-up, HSE06 edges for the channel, and dielectric-dependent PBE0 edges for the vibrating glass. The channel is two mirrored halves, whose backs are capped with hydrogen and face each other across a gap.", "check_against_measurements": {"summary": "Barriers for holes were compared with 18 photoemission values from three groups, mostly of simple oxides on GaN. A change of insulator within one group's values was 0.63 eV off, against 1.03 eV for predicting no change, but among the metal oxides alone it was hardly better than predicting no change. Barriers for electrons failed the same check (1.6 eV off, no better than no change), and oxynitrides, the interface's own dipole and the other properties are unchecked.", "properties": {"barrier for holes": {"bar": "missed, with an error in a change of 0.63 eV, where 0.5 was allowed and predicting no change gives 1.03", "least_change_taken_as_resolved": "0.65 eV"}}, "failed": {"barrier for electrons": "an error in a change of 1.63 eV, against a bar of 0.50 and 1.60 for predicting no change"}}, "known_limit": "Against 12 measured cases on GaN and SiC, ten of this method's conduction edges were within about 0.8 eV, as often high as low. MgO's was about 3 eV too low, and that of an oxide of Al and Ti 1.5 eV too high. So a change in the barrier for electrons between insulators was no better than predicting none.", "caveats": ["By our own rule, a cell is partly crystallised if its cations' strongest Bragg peak is over half a perfect crystal's. Glassy ones have 0.15 to 0.4 of it, and some lie between.", "The hybrid's gaps of these glasses can miss those of real films by about 2 eV either way. Silica's is 9.9 eV against a measured 8.9 (Afanas'ev and Stesmans, 2000), and MgO's barriers on GaN are 2.3 eV for holes and 0.1 for electrons, against a measured 1.2 and 2.8 (Supardan and colleagues, 2019)."], "against_photoemission": "In this design's mean, the insulator's conduction edge over the channel's valence edge is within 0.1 eV of one group's measured value, and the barrier for holes is 0.73 eV above one group's measured value.", "quench_ps": 13.8, "partly_crystallised": false, "strongest_bragg_peak_of_the_cations": 0.256, "barriers_ev": {"electrons": 1.139, "holes": 2.367}, "r2scan_gap_at_one_k_point_ev": 3.08, "largest_force_left_ev_angstrom": 0.121, "structure_from_learned_potential": {"lattice_angstrom": [[9.228, 5.328, 0.0], [-9.228, 5.328, 0.0], [0.0, 0.0, 43.074]], "sites_fractional": [["Si", 0.9949, 0.4972, 0.635], ["Si", 0.1625, 0.8328, 0.6373], ["Si", 0.997, 0.9999, 0.6366], ["Si", 0.1587, 0.3296, 0.6368], ["Si", 0.3304, 0.6614, 0.6369], ["Si", 0.3278, 0.1635, 0.6371], ["Si", 0.4977, 0.5004, 0.6361], ["Si", 0.6604, 0.8324, 0.6366], ["Si", 0.4952, 0.996, 0.6374], ["Si", 0.6644, 0.3326, 0.6364], ["Si", 0.833, 0.666, 0.6369], ["Si", 0.8246, 0.1656, 0.6357], ["C", 0.1647, 0.6659, 0.6228], ["C", 0.3297, 0.9978, 0.6224], ["C", 0.1627, 0.1659, 0.6219], ["C", 0.3286, 0.4951, 0.6219], ["C", 0.4945, 0.8298, 0.6215], ["C", 0.4969, 0.3323, 0.623], ["C", 0.6659, 0.6671, 0.6222], ["C", 0.8292, 0.9995, 0.6226], ["C", 0.6602, 0.165, 0.6216], ["C", 0.83, 0.4992, 0.6211], ["C", 0.9971, 0.8334, 0.622], ["C", 0.9942, 0.3303, 0.6212], ["Si", 0.1669, 0.6671, 0.5782], ["Si", 0.3326, 0.9993, 0.5783], ["Si", 0.166, 0.1666, 0.578], ["Si", 0.3325, 0.499, 0.5779], ["Si", 0.4987, 0.8325, 0.5779], ["Si", 0.4994, 0.3331, 0.5783], ["Si", 0.6668, 0.6669, 0.5781], ["Si", 0.8326, 0.9998, 0.5781], ["Si", 0.6655, 0.1664, 0.5778], ["Si", 0.8326, 0.4999, 0.5776], ["Si", 0.9995, 0.8335, 0.578], ["Si", 0.9989, 0.3326, 0.5776], ["C", 0.1667, 0.5, 0.5633], ["C", 0.3333, 0.8333, 0.5633], ["C", 0.1667, 1.0, 0.5633], ["C", 0.3333, 0.3333, 0.5633], ["C", 0.5, 0.6667, 0.5633], ["C", 0.5, 0.1667, 0.5633], ["C", 0.6667, 0.5, 0.5633], ["C", 0.8333, 0.8333, 0.5633], ["C", 0.6667, 1.0, 0.5633], ["C", 0.8333, 0.3333, 0.5633], ["C", 0.0, 0.6667, 0.5633], ["C", 0.0, 0.1667, 0.5633], ["Si", 0.1667, 0.5, 0.5193], ["Si", 0.3333, 0.8333, 0.5193], ["Si", 0.1667, 1.0, 0.5193], ["Si", 0.3333, 0.3333, 0.5193], ["Si", 0.5, 0.6667, 0.5193], ["Si", 0.5, 0.1667, 0.5193], ["Si", 0.6667, 0.5, 0.5193], ["Si", 0.8333, 0.8333, 0.5193], ["Si", 0.6667, 1.0, 0.5193], ["Si", 0.8333, 0.3333, 0.5193], ["Si", 0.0, 0.6667, 0.5193], ["Si", 0.0, 0.1667, 0.5193], ["C", 0.1667, 0.6667, 0.5047], ["C", 0.3333, 0.0, 0.5047], ["C", 0.1667, 0.1667, 0.5047], ["C", 0.3333, 0.5, 0.5047], ["C", 0.5, 0.8333, 0.5047], ["C", 0.5, 0.3333, 0.5047], ["C", 0.6667, 0.6667, 0.5047], ["C", 0.8333, 0.0, 0.5047], ["C", 0.6667, 0.1667, 0.5047], ["C", 0.8333, 0.5, 0.5047], ["C", 0.0, 0.8333, 0.5047], ["C", 0.0, 0.3333, 0.5047], ["Si", 0.1667, 0.6667, 0.4608], ["Si", 0.3333, 0.0, 0.4608], ["Si", 0.1667, 0.1667, 0.4608], ["Si", 0.3333, 0.5, 0.4608], ["Si", 0.5, 0.8333, 0.4608], ["Si", 0.5, 0.3333, 0.4608], ["Si", 0.6667, 0.6667, 0.4608], ["Si", 0.8333, 0.0, 0.4608], ["Si", 0.6667, 0.1667, 0.4608], ["Si", 0.8333, 0.5, 0.4608], ["Si", 0.0, 0.8333, 0.4608], ["Si", 0.0, 0.3333, 0.4608], ["C", 1.0, 0.5, 0.4464], ["C", 0.1667, 0.8333, 0.4464], ["C", 0.0, 0.0, 0.4464], ["C", 0.1667, 0.3333, 0.4464], ["C", 0.3333, 0.6667, 0.4464], ["C", 0.3333, 0.1667, 0.4464], ["C", 0.5, 0.5, 0.4464], ["C", 0.6667, 0.8333, 0.4464], ["C", 0.5, 1.0, 0.4464], ["C", 0.6667, 0.3333, 0.4464], ["C", 0.8333, 0.6667, 0.4464], ["C", 0.8333, 0.1667, 0.4464], ["Si", 1.0, 0.5, 0.4024], ["Si", 0.1667, 0.8333, 0.4024], ["Si", 0.0, 0.0, 0.4024], ["Si", 0.1667, 0.3333, 0.4024], ["Si", 0.3333, 0.6667, 0.4024], ["Si", 0.3333, 0.1667, 0.4024], ["Si", 0.5, 0.5, 0.4024], ["Si", 0.6667, 0.8333, 0.4024], ["Si", 0.5, 1.0, 0.4024], ["Si", 0.6667, 0.3333, 0.4024], ["Si", 0.8333, 0.6667, 0.4024], ["Si", 0.8333, 0.1667, 0.4024], ["C", 0.1667, 0.6667, 0.3878], ["C", 0.3333, 0.0, 0.3878], ["C", 0.1667, 0.1667, 0.3878], ["C", 0.3333, 0.5, 0.3878], ["C", 0.5, 0.8333, 0.3878], ["C", 0.5, 0.3333, 0.3878], ["C", 0.6667, 0.6667, 0.3878], ["C", 0.8333, 0.0, 0.3878], ["C", 0.6667, 0.1667, 0.3878], ["C", 0.8333, 0.5, 0.3878], ["C", 0.0, 0.8333, 0.3878], ["C", 0.0, 0.3333, 0.3878], ["H", 0.1667, 0.6667, 0.3629], ["H", 0.3333, 0.0, 0.3629], ["H", 0.1667, 0.1667, 0.3629], ["H", 0.3333, 0.5, 0.3629], ["H", 0.5, 0.8333, 0.3629], ["H", 0.5, 0.3333, 0.3629], ["H", 0.6667, 0.6667, 0.3629], ["H", 0.8333, 0.0, 0.3629], ["H", 0.6667, 0.1667, 0.3629], ["H", 0.8333, 0.5, 0.3629], ["H", 0.0, 0.8333, 0.3629], ["H", 0.0, 0.3333, 0.3629], ["Si", 0.0067, 0.5113, 0.9997], ["Si", 0.177, 0.8446, 0.9997], ["Si", 0.0044, 0.0075, 0.9989], ["Si", 0.1718, 0.3412, 0.9997], ["Si", 0.3349, 0.6727, 0.999], ["Si", 0.3437, 0.1732, 0.9997], ["Si", 0.5019, 0.5051, 0.9996], ["Si", 0.6737, 0.8408, 0.9998], ["Si", 0.5115, 0.0091, 0.0024], ["Si", 0.671, 0.3447, 0.0007], ["Si", 0.8394, 0.6805, 0.9997], ["Si", 0.8394, 0.1749, 0.0006], ["C", 0.1706, 0.6746, 0.0146], ["C", 0.3422, 0.0078, 0.0152], ["C", 0.1731, 0.1724, 0.0131], ["C", 0.3368, 0.507, 0.0142], ["C", 0.5045, 0.8375, 0.0143], ["C", 0.5045, 0.3402, 0.0153], ["C", 0.6701, 0.6727, 0.0139], ["C", 0.8388, 0.0074, 0.0151], ["C", 0.6746, 0.1785, 0.015], ["C", 0.8387, 0.5103, 0.0138], ["C", 0.0069, 0.8425, 0.0138], ["C", 0.0047, 0.3423, 0.0141], ["Si", 0.1672, 0.6678, 0.0584], ["Si", 0.3346, 0.0012, 0.0587], ["Si", 0.1677, 0.1674, 0.0578], ["Si", 0.3338, 0.5012, 0.0581], ["Si", 0.5005, 0.8333, 0.0583], ["Si", 0.5005, 0.3342, 0.0587], ["Si", 0.6672, 0.6676, 0.0581], ["Si", 0.8344, 0.0011, 0.0585], ["Si", 0.6681, 0.169, 0.0588], ["Si", 0.8343, 0.5019, 0.0583], ["Si", 0.001, 0.8349, 0.0581], ["Si", 0.0008, 0.335, 0.0583], ["C", 0.1667, 0.5, 0.0729], ["C", 0.3333, 0.8333, 0.0729], ["C", 0.1667, 1.0, 0.0729], ["C", 0.3333, 0.3333, 0.0729], ["C", 0.5, 0.6667, 0.0729], ["C", 0.5, 0.1667, 0.0729], ["C", 0.6667, 0.5, 0.0729], ["C", 0.8333, 0.8333, 0.0729], ["C", 0.6667, 1.0, 0.0729], ["C", 0.8333, 0.3333, 0.0729], ["C", 0.0, 0.6667, 0.0729], ["C", 0.0, 0.1667, 0.0729], ["Si", 0.1667, 0.5, 0.1169], ["Si", 0.3333, 0.8333, 0.1169], ["Si", 0.1667, 1.0, 0.1169], ["Si", 0.3333, 0.3333, 0.1169], ["Si", 0.5, 0.6667, 0.1169], ["Si", 0.5, 0.1667, 0.1169], ["Si", 0.6667, 0.5, 0.1169], ["Si", 0.8333, 0.8333, 0.1169], ["Si", 0.6667, 1.0, 0.1169], ["Si", 0.8333, 0.3333, 0.1169], ["Si", 0.0, 0.6667, 0.1169], ["Si", 0.0, 0.1667, 0.1169], ["C", 0.1667, 0.6667, 0.1316], ["C", 0.3333, 0.0, 0.1316], ["C", 0.1667, 0.1667, 0.1316], ["C", 0.3333, 0.5, 0.1316], ["C", 0.5, 0.8333, 0.1316], ["C", 0.5, 0.3333, 0.1316], ["C", 0.6667, 0.6667, 0.1316], ["C", 0.8333, 0.0, 0.1316], ["C", 0.6667, 0.1667, 0.1316], ["C", 0.8333, 0.5, 0.1316], ["C", 0.0, 0.8333, 0.1316], ["C", 0.0, 0.3333, 0.1316], ["Si", 0.1667, 0.6667, 0.1754], ["Si", 0.3333, 0.0, 0.1754], ["Si", 0.1667, 0.1667, 0.1754], ["Si", 0.3333, 0.5, 0.1754], ["Si", 0.5, 0.8333, 0.1754], ["Si", 0.5, 0.3333, 0.1754], ["Si", 0.6667, 0.6667, 0.1754], ["Si", 0.8333, 0.0, 0.1754], ["Si", 0.6667, 0.1667, 0.1754], ["Si", 0.8333, 0.5, 0.1754], ["Si", 0.0, 0.8333, 0.1754], ["Si", 0.0, 0.3333, 0.1754], ["C", 1.0, 0.5, 0.1899], ["C", 0.1667, 0.8333, 0.1899], ["C", 0.0, 0.0, 0.1899], ["C", 0.1667, 0.3333, 0.1899], ["C", 0.3333, 0.6667, 0.1899], ["C", 0.3333, 0.1667, 0.1899], ["C", 0.5, 0.5, 0.1899], ["C", 0.6667, 0.8333, 0.1899], ["C", 0.5, 1.0, 0.1899], ["C", 0.6667, 0.3333, 0.1899], ["C", 0.8333, 0.6667, 0.1899], ["C", 0.8333, 0.1667, 0.1899], ["Si", 1.0, 0.5, 0.2338], ["Si", 0.1667, 0.8333, 0.2338], ["Si", 0.0, 0.0, 0.2338], ["Si", 0.1667, 0.3333, 0.2338], ["Si", 0.3333, 0.6667, 0.2338], ["Si", 0.3333, 0.1667, 0.2338], ["Si", 0.5, 0.5, 0.2338], ["Si", 0.6667, 0.8333, 0.2338], ["Si", 0.5, 1.0, 0.2338], ["Si", 0.6667, 0.3333, 0.2338], ["Si", 0.8333, 0.6667, 0.2338], ["Si", 0.8333, 0.1667, 0.2338], ["C", 0.1667, 0.6667, 0.2485], ["C", 0.3333, 0.0, 0.2485], ["C", 0.1667, 0.1667, 0.2485], ["C", 0.3333, 0.5, 0.2485], ["C", 0.5, 0.8333, 0.2485], ["C", 0.5, 0.3333, 0.2485], ["C", 0.6667, 0.6667, 0.2485], ["C", 0.8333, 0.0, 0.2485], ["C", 0.6667, 0.1667, 0.2485], ["C", 0.8333, 0.5, 0.2485], ["C", 0.0, 0.8333, 0.2485], ["C", 0.0, 0.3333, 0.2485], ["H", 0.1667, 0.6667, 0.2733], ["H", 0.3333, 0.0, 0.2733], ["H", 0.1667, 0.1667, 0.2733], ["H", 0.3333, 0.5, 0.2733], ["H", 0.5, 0.8333, 0.2733], ["H", 0.5, 0.3333, 0.2733], ["H", 0.6667, 0.6667, 0.2733], ["H", 0.8333, 0.0, 0.2733], ["H", 0.6667, 0.1667, 0.2733], ["H", 0.8333, 0.5, 0.2733], ["H", 0.0, 0.8333, 0.2733], ["H", 0.0, 0.3333, 0.2733], ["O", 0.9997, 0.526, 0.9607], ["Hf", 0.5488, 0.7761, 0.8847], ["O", 0.81, 0.165, 0.6744], ["O", 0.1759, 0.7172, 0.8257], ["Hf", 0.2094, 0.3208, 0.7649], ["O", 0.3247, 0.49, 0.7952], ["O", 0.3749, 0.1796, 0.9617], ["O", 0.336, 0.0272, 0.7337], ["O", 0.556, 0.7798, 0.7951], ["O", 0.3565, 0.5716, 0.9028], ["O", 0.0213, 0.3663, 0.9128], ["Hf", 0.5043, 0.1856, 0.7557], ["O", 0.9204, 0.4204, 0.8253], ["O", 0.4111, 0.797, 0.8545], ["Hf", 0.6941, 0.5595, 0.8811], ["Hf", 0.8889, 0.0661, 0.8325], ["O", 0.7112, 0.2506, 0.8988], ["O", 0.6283, 0.5631, 0.7956], ["O", 0.5116, 0.5206, 0.6747], ["Al", 0.6034, 0.9901, 0.7058], ["O", 0.0357, 0.3654, 0.7792], ["O", 0.8364, 0.017, 0.9167], ["O", 0.0857, 0.5816, 0.8799], ["Al", 0.6925, 0.0079, 0.9413], ["O", 0.8376, 0.4953, 0.7195], ["O", 0.3115, 0.1492, 0.6744], ["Al", 0.8018, 0.319, 0.7027], ["Al", 0.5582, 0.2254, 0.8778], ["O", 0.6944, 0.9133, 0.8513], ["O", 0.8352, 0.1667, 0.9623], ["Hf", 0.9553, 0.1354, 0.7047], ["O", 0.1867, 0.9093, 0.8623], ["Al", 0.9776, 0.8017, 0.767], ["Hf", 0.1859, 0.5737, 0.9239], ["O", 0.9275, 0.6358, 0.7833], ["Al", 0.2147, 0.0697, 0.8869], ["O", 0.2676, 0.489, 0.7305], ["O", 0.144, 0.6349, 0.7163], ["O", 0.499, 0.9904, 0.6747], ["Al", 0.249, 0.832, 0.7925], ["O", 0.2046, 0.8677, 0.9625], ["Hf", 0.3739, 0.9532, 0.9333], ["O", 0.9645, 0.3206, 0.7184], ["Hf", 0.7689, 0.51, 0.8099], ["O", 0.5465, 0.9189, 0.914], ["O", 0.5135, 0.3814, 0.9026], ["Hf", 0.1838, 0.0056, 0.7063], ["O", 0.2007, 0.4364, 0.8479], ["O", 0.8414, 0.6569, 0.675], ["O", 0.7072, 0.7342, 0.9044], ["Al", 0.9935, 0.8356, 0.8646], ["O", 0.5366, 0.1007, 0.849], ["O", 0.1589, 0.3391, 0.9621], ["O", 0.3366, 0.2294, 0.7808], ["Hf", 0.3212, 0.3983, 0.8745], ["Al", 0.4996, 0.346, 0.9434], ["Al", 0.1301, 0.4706, 0.6989], ["O", 0.8607, 0.8686, 0.7744], ["O", 0.0823, 0.1728, 0.8011], ["Al", 0.8608, 0.8653, 0.9306], ["O", 0.5404, 0.0195, 0.9644], ["O", 0.1434, 0.8296, 0.6755], ["O", 0.4811, 0.7996, 0.7252], ["Hf", 0.5527, 0.9642, 0.8242], ["O", 0.6414, 0.829, 0.6745], ["O", 0.8452, 0.6874, 0.9606], ["Al", 0.8504, 0.2925, 0.7922], ["O", 0.5142, 0.5763, 0.8537], ["Hf", 0.6782, 0.8183, 0.7562], ["O", 0.4258, 0.9861, 0.7915], ["Al", 0.9996, 0.6607, 0.7011], ["O", 0.0146, 0.9058, 0.9031], ["O", 0.7627, 0.1038, 0.8018], ["O", 0.6758, 0.3423, 0.6748], ["Hf", 0.0217, 0.1935, 0.9306], ["Al", 0.5032, 0.6743, 0.6948], ["O", 0.134, 0.3262, 0.6749], ["O", 0.1874, 0.215, 0.9034], ["O", 0.3327, 0.6354, 0.675], ["Al", 0.8429, 0.5276, 0.9462], ["O", 0.6231, 0.6582, 0.7252], ["Al", 0.5024, 0.602, 0.8108], ["O", 0.6907, 0.8555, 0.9619], ["O", 0.3058, 0.2066, 0.854], ["O", 0.2644, 0.7805, 0.9077], ["O", 0.0007, 0.0106, 0.6752], ["O", 0.7021, 0.3193, 0.7838], ["Hf", 0.8951, 0.3754, 0.8761], ["O", 0.4952, 0.4878, 0.9622], ["O", 0.6684, 0.3927, 0.853], ["O", 0.8533, 0.6745, 0.8492], ["Hf", 0.1496, 0.5224, 0.8119], ["O", 0.2522, 0.6868, 0.7752], ["O", 0.1418, 0.9134, 0.7883], ["Hf", 0.6599, 0.5003, 0.7055], ["O", 0.9236, 0.213, 0.861], ["O", 0.3162, 0.6704, 0.9616], ["Al", 0.2961, 0.6709, 0.7376], ["O", 0.7624, 0.9931, 0.7261], ["O", 0.8362, 0.5382, 0.9067], ["Al", 0.2252, 0.7595, 0.8658], ["O", 0.0191, 0.8106, 0.7272], ["O", 0.6484, 0.1636, 0.7254], ["O", 0.9948, 0.0064, 0.9605], ["O", 0.3871, 0.0992, 0.9026], ["O", 0.6753, 0.3731, 0.9613], ["O", 0.523, 0.3488, 0.7324], ["Hf", 0.2076, 0.0962, 0.8143], ["O", 0.1205, 0.15, 0.7309], ["O", 0.9927, 0.4931, 0.6732], ["O", 0.0132, 0.9819, 0.8426]]}, "structure_after_r2scan": {"lattice_angstrom": [[9.228, 5.328, 0.0], [-9.228, 5.328, 0.0], [0.0, 0.0, 43.074]], "sites_fractional": [["Si", 0.9948, 0.4946, 0.6348], ["Si", 0.1613, 0.8284, 0.6369], ["Si", 0.9957, 0.996, 0.6363], ["Si", 0.1576, 0.3259, 0.6366], ["Si", 0.3295, 0.6578, 0.6369], ["Si", 0.326, 0.1591, 0.6373], ["Si", 0.4968, 0.4968, 0.636], ["Si", 0.6587, 0.8293, 0.6366], ["Si", 0.4936, 0.9923, 0.6371], ["Si", 0.6634, 0.3286, 0.6363], ["Si", 0.8317, 0.6621, 0.6369], ["Si", 0.8234, 0.1618, 0.6354], ["C", 0.1643, 0.6628, 0.6225], ["C", 0.3286, 0.9945, 0.6223], ["C", 0.1618, 0.1627, 0.6219], ["C", 0.3278, 0.4919, 0.6219], ["C", 0.4934, 0.8268, 0.6215], ["C", 0.4955, 0.3287, 0.6232], ["C", 0.6649, 0.6645, 0.6224], ["C", 0.828, 0.996, 0.6226], ["C", 0.6592, 0.1615, 0.6215], ["C", 0.8292, 0.4959, 0.6212], ["C", 0.996, 0.8299, 0.622], ["C", 0.9932, 0.3275, 0.6212], ["Si", 0.167, 0.6666, 0.5782], ["Si", 0.3324, 0.9987, 0.5783], ["Si", 0.166, 0.1662, 0.578], ["Si", 0.3323, 0.4983, 0.578], ["Si", 0.4984, 0.8319, 0.5779], ["Si", 0.499, 0.3323, 0.5784], ["Si", 0.6667, 0.6667, 0.5782], ["Si", 0.8323, 0.9991, 0.5781], ["Si", 0.6653, 0.1659, 0.5778], ["Si", 0.8325, 0.4993, 0.5777], ["Si", 0.9993, 0.8328, 0.578], ["Si", 0.9986, 0.3321, 0.5776], ["C", 0.1667, 0.5, 0.5633], ["C", 0.3333, 0.8333, 0.5633], ["C", 0.1667, 1.0, 0.5633], ["C", 0.3333, 0.3333, 0.5633], ["C", 0.5, 0.6667, 0.5633], ["C", 0.5, 0.1667, 0.5633], ["C", 0.6667, 0.5, 0.5633], ["C", 0.8333, 0.8333, 0.5633], ["C", 0.6667, 1.0, 0.5633], ["C", 0.8333, 0.3333, 0.5633], ["C", 0.0, 0.6667, 0.5633], ["C", 0.0, 0.1667, 0.5633], ["Si", 0.1667, 0.5, 0.5193], ["Si", 0.3333, 0.8333, 0.5193], ["Si", 0.1667, 1.0, 0.5193], ["Si", 0.3333, 0.3333, 0.5193], ["Si", 0.5, 0.6667, 0.5193], ["Si", 0.5, 0.1667, 0.5193], ["Si", 0.6667, 0.5, 0.5193], ["Si", 0.8333, 0.8333, 0.5193], ["Si", 0.6667, 1.0, 0.5193], ["Si", 0.8333, 0.3333, 0.5193], ["Si", 0.0, 0.6667, 0.5193], ["Si", 0.0, 0.1667, 0.5193], ["C", 0.1667, 0.6667, 0.5047], ["C", 0.3333, 0.0, 0.5047], ["C", 0.1667, 0.1667, 0.5047], ["C", 0.3333, 0.5, 0.5047], ["C", 0.5, 0.8333, 0.5047], ["C", 0.5, 0.3333, 0.5047], ["C", 0.6667, 0.6667, 0.5047], ["C", 0.8333, 0.0, 0.5047], ["C", 0.6667, 0.1667, 0.5047], ["C", 0.8333, 0.5, 0.5047], ["C", 0.0, 0.8333, 0.5047], ["C", 0.0, 0.3333, 0.5047], ["Si", 0.1667, 0.6667, 0.4608], ["Si", 0.3333, 0.0, 0.4608], ["Si", 0.1667, 0.1667, 0.4608], ["Si", 0.3333, 0.5, 0.4608], ["Si", 0.5, 0.8333, 0.4608], ["Si", 0.5, 0.3333, 0.4608], ["Si", 0.6667, 0.6667, 0.4608], ["Si", 0.8333, 0.0, 0.4608], ["Si", 0.6667, 0.1667, 0.4608], ["Si", 0.8333, 0.5, 0.4608], ["Si", 0.0, 0.8333, 0.4608], ["Si", 0.0, 0.3333, 0.4608], ["C", 1.0, 0.5, 0.4464], ["C", 0.1667, 0.8333, 0.4464], ["C", 0.0, 0.0, 0.4464], ["C", 0.1667, 0.3333, 0.4464], ["C", 0.3333, 0.6667, 0.4464], ["C", 0.3333, 0.1667, 0.4464], ["C", 0.5, 0.5, 0.4464], ["C", 0.6667, 0.8333, 0.4464], ["C", 0.5, 1.0, 0.4464], ["C", 0.6667, 0.3333, 0.4464], ["C", 0.8333, 0.6667, 0.4464], ["C", 0.8333, 0.1667, 0.4464], ["Si", 1.0, 0.5, 0.4024], ["Si", 0.1667, 0.8333, 0.4024], ["Si", 0.0, 0.0, 0.4024], ["Si", 0.1667, 0.3333, 0.4024], ["Si", 0.3333, 0.6667, 0.4024], ["Si", 0.3333, 0.1667, 0.4024], ["Si", 0.5, 0.5, 0.4024], ["Si", 0.6667, 0.8333, 0.4024], ["Si", 0.5, 1.0, 0.4024], ["Si", 0.6667, 0.3333, 0.4024], ["Si", 0.8333, 0.6667, 0.4024], ["Si", 0.8333, 0.1667, 0.4024], ["C", 0.1667, 0.6667, 0.3878], ["C", 0.3333, 0.0, 0.3878], ["C", 0.1667, 0.1667, 0.3878], ["C", 0.3333, 0.5, 0.3878], ["C", 0.5, 0.8333, 0.3878], ["C", 0.5, 0.3333, 0.3878], ["C", 0.6667, 0.6667, 0.3878], ["C", 0.8333, 0.0, 0.3878], ["C", 0.6667, 0.1667, 0.3878], ["C", 0.8333, 0.5, 0.3878], ["C", 0.0, 0.8333, 0.3878], ["C", 0.0, 0.3333, 0.3878], ["H", 0.1667, 0.6667, 0.3629], ["H", 0.3333, 0.0, 0.3629], ["H", 0.1667, 0.1667, 0.3629], ["H", 0.3333, 0.5, 0.3629], ["H", 0.5, 0.8333, 0.3629], ["H", 0.5, 0.3333, 0.3629], ["H", 0.6667, 0.6667, 0.3629], ["H", 0.8333, 0.0, 0.3629], ["H", 0.6667, 0.1667, 0.3629], ["H", 0.8333, 0.5, 0.3629], ["H", 0.0, 0.8333, 0.3629], ["H", 0.0, 0.3333, 0.3629], ["Si", 0.0057, 0.5057, 0.0003], ["Si", 0.1734, 0.8397, 0.0], ["Si", 0.0022, 0.0029, 0.9998], ["Si", 0.1709, 0.3399, 0.9992], ["Si", 0.3351, 0.6713, 0.9987], ["Si", 0.34, 0.1701, 0.9999], ["Si", 0.5027, 0.5027, 0.9994], ["Si", 0.6749, 0.8358, 0.9982], ["Si", 0.5112, 0.0071, 0.0008], ["Si", 0.669, 0.3393, 0.0014], ["Si", 0.8375, 0.6752, 0.0], ["Si", 0.8372, 0.1693, 0.9998], ["C", 0.1698, 0.6709, 0.0146], ["C", 0.3407, 0.0043, 0.0147], ["C", 0.1709, 0.1708, 0.0131], ["C", 0.3368, 0.5052, 0.0135], ["C", 0.5055, 0.8359, 0.0131], ["C", 0.503, 0.337, 0.0155], ["C", 0.6694, 0.6687, 0.0142], ["C", 0.8369, 0.0035, 0.0148], ["C", 0.6734, 0.1742, 0.0146], ["C", 0.838, 0.5059, 0.014], ["C", 0.0049, 0.8383, 0.0142], ["C", 0.0032, 0.3374, 0.014], ["Si", 0.1672, 0.6672, 0.0583], ["Si", 0.3347, 0.0006, 0.0584], ["Si", 0.1672, 0.1674, 0.0578], ["Si", 0.3339, 0.501, 0.0579], ["Si", 0.5009, 0.8331, 0.0577], ["Si", 0.5003, 0.3338, 0.0587], ["Si", 0.6669, 0.667, 0.0581], ["Si", 0.8337, 0.0003, 0.0583], ["Si", 0.6677, 0.1679, 0.0586], ["Si", 0.8341, 0.5012, 0.0584], ["Si", 0.0006, 0.8341, 0.0583], ["Si", 0.0005, 0.3338, 0.0582], ["C", 0.1667, 0.5, 0.0729], ["C", 0.3333, 0.8333, 0.0729], ["C", 0.1667, 1.0, 0.0729], ["C", 0.3333, 0.3333, 0.0729], ["C", 0.5, 0.6667, 0.0729], ["C", 0.5, 0.1667, 0.0729], ["C", 0.6667, 0.5, 0.0729], ["C", 0.8333, 0.8333, 0.0729], ["C", 0.6667, 1.0, 0.0729], ["C", 0.8333, 0.3333, 0.0729], ["C", 0.0, 0.6667, 0.0729], ["C", 0.0, 0.1667, 0.0729], ["Si", 0.1667, 0.5, 0.1169], ["Si", 0.3333, 0.8333, 0.1169], ["Si", 0.1667, 1.0, 0.1169], ["Si", 0.3333, 0.3333, 0.1169], ["Si", 0.5, 0.6667, 0.1169], ["Si", 0.5, 0.1667, 0.1169], ["Si", 0.6667, 0.5, 0.1169], ["Si", 0.8333, 0.8333, 0.1169], ["Si", 0.6667, 1.0, 0.1169], ["Si", 0.8333, 0.3333, 0.1169], ["Si", 0.0, 0.6667, 0.1169], ["Si", 0.0, 0.1667, 0.1169], ["C", 0.1667, 0.6667, 0.1316], ["C", 0.3333, 0.0, 0.1316], ["C", 0.1667, 0.1667, 0.1316], ["C", 0.3333, 0.5, 0.1316], ["C", 0.5, 0.8333, 0.1316], ["C", 0.5, 0.3333, 0.1316], ["C", 0.6667, 0.6667, 0.1316], ["C", 0.8333, 0.0, 0.1316], ["C", 0.6667, 0.1667, 0.1316], ["C", 0.8333, 0.5, 0.1316], ["C", 0.0, 0.8333, 0.1316], ["C", 0.0, 0.3333, 0.1316], ["Si", 0.1667, 0.6667, 0.1754], ["Si", 0.3333, 0.0, 0.1754], ["Si", 0.1667, 0.1667, 0.1754], ["Si", 0.3333, 0.5, 0.1754], ["Si", 0.5, 0.8333, 0.1754], ["Si", 0.5, 0.3333, 0.1754], ["Si", 0.6667, 0.6667, 0.1754], ["Si", 0.8333, 0.0, 0.1754], ["Si", 0.6667, 0.1667, 0.1754], ["Si", 0.8333, 0.5, 0.1754], ["Si", 0.0, 0.8333, 0.1754], ["Si", 0.0, 0.3333, 0.1754], ["C", 1.0, 0.5, 0.1899], ["C", 0.1667, 0.8333, 0.1899], ["C", 0.0, 0.0, 0.1899], ["C", 0.1667, 0.3333, 0.1899], ["C", 0.3333, 0.6667, 0.1899], ["C", 0.3333, 0.1667, 0.1899], ["C", 0.5, 0.5, 0.1899], ["C", 0.6667, 0.8333, 0.1899], ["C", 0.5, 1.0, 0.1899], ["C", 0.6667, 0.3333, 0.1899], ["C", 0.8333, 0.6667, 0.1899], ["C", 0.8333, 0.1667, 0.1899], ["Si", 1.0, 0.5, 0.2338], ["Si", 0.1667, 0.8333, 0.2338], ["Si", 0.0, 0.0, 0.2338], ["Si", 0.1667, 0.3333, 0.2338], ["Si", 0.3333, 0.6667, 0.2338], ["Si", 0.3333, 0.1667, 0.2338], ["Si", 0.5, 0.5, 0.2338], ["Si", 0.6667, 0.8333, 0.2338], ["Si", 0.5, 1.0, 0.2338], ["Si", 0.6667, 0.3333, 0.2338], ["Si", 0.8333, 0.6667, 0.2338], ["Si", 0.8333, 0.1667, 0.2338], ["C", 0.1667, 0.6667, 0.2485], ["C", 0.3333, 0.0, 0.2485], ["C", 0.1667, 0.1667, 0.2485], ["C", 0.3333, 0.5, 0.2485], ["C", 0.5, 0.8333, 0.2485], ["C", 0.5, 0.3333, 0.2485], ["C", 0.6667, 0.6667, 0.2485], ["C", 0.8333, 0.0, 0.2485], ["C", 0.6667, 0.1667, 0.2485], ["C", 0.8333, 0.5, 0.2485], ["C", 0.0, 0.8333, 0.2485], ["C", 0.0, 0.3333, 0.2485], ["H", 0.1667, 0.6667, 0.2733], ["H", 0.3333, 0.0, 0.2733], ["H", 0.1667, 0.1667, 0.2733], ["H", 0.3333, 0.5, 0.2733], ["H", 0.5, 0.8333, 0.2733], ["H", 0.5, 0.3333, 0.2733], ["H", 0.6667, 0.6667, 0.2733], ["H", 0.8333, 0.0, 0.2733], ["H", 0.6667, 0.1667, 0.2733], ["H", 0.8333, 0.5, 0.2733], ["H", 0.0, 0.8333, 0.2733], ["H", 0.0, 0.3333, 0.2733], ["O", 0.9986, 0.513, 0.961], ["Hf", 0.5339, 0.7427, 0.8866], ["O", 0.8066, 0.1567, 0.6742], ["O", 0.158, 0.6839, 0.8267], ["Hf", 0.203, 0.2972, 0.7656], ["O", 0.3196, 0.4639, 0.7959], ["O", 0.3629, 0.1787, 0.9623], ["O", 0.3339, 0.0164, 0.7336], ["O", 0.5528, 0.7483, 0.7958], ["O", 0.3465, 0.5357, 0.9038], ["O", 0.0086, 0.333, 0.9126], ["Hf", 0.5005, 0.1748, 0.7557], ["O", 0.916, 0.3933, 0.8253], ["O", 0.3967, 0.7594, 0.8545], ["Hf", 0.686, 0.5297, 0.8824], ["Hf", 0.8746, 0.0306, 0.8331], ["O", 0.6987, 0.1937, 0.906], ["O", 0.6125, 0.5109, 0.7999], ["O", 0.5118, 0.5154, 0.6746], ["Al", 0.603, 0.9792, 0.7043], ["O", 0.0293, 0.3365, 0.7798], ["O", 0.8329, 0.0103, 0.916], ["O", 0.072, 0.5427, 0.8797], ["Al", 0.6972, 0.0531, 0.9316], ["O", 0.8346, 0.4849, 0.7192], ["O", 0.307, 0.14, 0.6746], ["Al", 0.795, 0.3062, 0.7032], ["Al", 0.5515, 0.1857, 0.883], ["O", 0.682, 0.8791, 0.8524], ["O", 0.8351, 0.1628, 0.9616], ["Hf", 0.9535, 0.1272, 0.7044], ["O", 0.1715, 0.8729, 0.8653], ["Al", 0.9691, 0.7781, 0.7665], ["Hf", 0.175, 0.5349, 0.9257], ["O", 0.9146, 0.6106, 0.7828], ["Al", 0.2067, 0.0377, 0.8892], ["O", 0.2616, 0.4724, 0.7309], ["O", 0.1429, 0.6248, 0.7172], ["O", 0.4956, 0.9836, 0.6744], ["Al", 0.2356, 0.8012, 0.7943], ["O", 0.1931, 0.8538, 0.9625], ["Hf", 0.3597, 0.9048, 0.9348], ["O", 0.9605, 0.3114, 0.7181], ["Hf", 0.7708, 0.4821, 0.8112], ["O", 0.5415, 0.8935, 0.914], ["O", 0.5097, 0.3473, 0.9036], ["Hf", 0.1811, 0.9938, 0.7061], ["O", 0.1927, 0.4014, 0.8482], ["O", 0.8388, 0.6496, 0.6751], ["O", 0.6984, 0.7069, 0.9045], ["Al", 0.9807, 0.8087, 0.8666], ["O", 0.5362, 0.0699, 0.8525], ["O", 0.1597, 0.3454, 0.9609], ["O", 0.3293, 0.2038, 0.7811], ["Hf", 0.3136, 0.3653, 0.8748], ["Al", 0.4975, 0.3364, 0.945], ["Al", 0.1267, 0.4606, 0.6993], ["O", 0.8503, 0.8423, 0.7737], ["O", 0.0732, 0.1428, 0.8011], ["Al", 0.8374, 0.8481, 0.9329], ["O", 0.537, 0.0188, 0.9625], ["O", 0.1418, 0.8206, 0.6752], ["O", 0.4769, 0.7877, 0.7257], ["Hf", 0.5405, 0.9321, 0.8259], ["O", 0.637, 0.8255, 0.6748], ["O", 0.844, 0.6762, 0.961], ["Al", 0.8435, 0.2595, 0.7931], ["O", 0.5069, 0.5414, 0.8548], ["Hf", 0.6728, 0.8106, 0.7561], ["O", 0.4112, 0.9551, 0.7947], ["Al", 0.999, 0.6493, 0.7006], ["O", 0.9994, 0.8862, 0.9042], ["O", 0.7517, 0.0676, 0.8011], ["O", 0.6735, 0.3347, 0.6747], ["Hf", 0.0223, 0.1696, 0.9322], ["Al", 0.5012, 0.6667, 0.6948], ["O", 0.1309, 0.3189, 0.6747], ["O", 0.185, 0.1889, 0.9046], ["O", 0.3323, 0.6298, 0.6749], ["Al", 0.8421, 0.5169, 0.9477], ["O", 0.6208, 0.65, 0.7256], ["Al", 0.4981, 0.5711, 0.8116], ["O", 0.6984, 0.837, 0.9612], ["O", 0.2946, 0.1704, 0.855], ["O", 0.2545, 0.7379, 0.9074], ["O", 0.9972, 0.0028, 0.6749], ["O", 0.6971, 0.2893, 0.7849], ["Hf", 0.8829, 0.3478, 0.8767], ["O", 0.499, 0.4851, 0.9619], ["O", 0.6844, 0.3547, 0.859], ["O", 0.8446, 0.6433, 0.8507], ["Hf", 0.1437, 0.4935, 0.813], ["O", 0.2458, 0.6604, 0.7766], ["O", 0.1317, 0.885, 0.7883], ["Hf", 0.659, 0.4932, 0.7055], ["O", 0.9033, 0.184, 0.8593], ["O", 0.3172, 0.6742, 0.9608], ["Al", 0.2924, 0.654, 0.7387], ["O", 0.7613, 0.9849, 0.7259], ["O", 0.8279, 0.5077, 0.9083], ["Al", 0.2102, 0.7236, 0.8665], ["O", 0.0162, 0.7963, 0.7269], ["O", 0.6432, 0.1505, 0.7249], ["O", 0.9939, 0.9986, 0.9614], ["O", 0.3759, 0.0584, 0.9048], ["O", 0.6725, 0.363, 0.9621], ["O", 0.5236, 0.3388, 0.7326], ["Hf", 0.198, 0.0678, 0.8144], ["O", 0.1152, 0.1346, 0.7308], ["O", 0.9956, 0.4922, 0.6731], ["O", 0.0017, 0.9483, 0.8419]]}, "definitions": "The barrier for holes is the channel's valence edge less the insulator's, and that for electrons is the insulator's conduction edge less the channel's. By our own rule, the glass's valence edge passes over one filled level for every 20 anions, which in oxides usually puts it 0.2 to 0.7 eV under the highest, and with nitrogen can put it further. Its conduction edge passes over up to as many empty levels that are spread over fewer than ten atoms.", "run_times": ["r²SCAN and HSE06 on the channel's crystal (8 atoms): 8 s on 16 vCPUs (Intel Xeon).", "melt, quench and vibrations of the glass with PET-MAD, 6 runs (110 atoms): 1,183 to 3,055 s each on 4 vCPUs (AMD EPYC, Intel Xeon).", "r²SCAN relaxation of the glass in the DFT code, 6 runs (110 atoms): 103 to 421 s each on 16 vCPUs (AMD EPYC, Intel Xeon).", "levels of the glass in the DFT code, once with HSE06 and twice with dielectric-dependent PBE0, 6 runs (110 atoms): 289 to 497 s each on 16 vCPUs (AMD EPYC).", "melt and quench of the insulator on the channel with PET-MAD, 10 runs (279 atoms): 923 to 3,108 s each on 16 vCPUs (AMD EPYC, Intel Xeon).", "r²SCAN relaxation of the stack in the DFT code, 10 runs (375 atoms): 205 to 587 s each on 16 vCPUs (AMD EPYC, Intel Xeon)."]}